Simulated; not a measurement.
{"formula": "Ca4Rh8P7", "space_group": "P2_1/m", "property": "electric field gradients and quadrupole couplings", "method": {"name": "r²SCAN", "program": "dft", "known_error": "In our tests on 74 crystals, 83 quadrupole couplings of various elements lay typically 10% from the measured ones, and within 25% four times in five, though small ones can be far off."}, "notes": ["The gradients are for atoms at rest. Vzz is the tensor's principal value of largest size. A coupling is the size of eQVzz/h, for the isotope's tabulated quadrupole moment Q (Stone, IAEA, INDC(NDS)-0833, 2021). A site's number counts its element's sites in the structure's order."], "caution": "Some of these results are doubtful; see the notes after them.", "values": {"sites": {"Ca1": {"Vzz_1e21_V_per_m2": -0.23, "asymmetry": 0.44, "Vzz_axis": "at 68° to its shortest bond (to P)", "isotope": "43Ca", "quadrupole_coupling_size_MHz": 0.232, "highest_NQR_line_MHz": 0.049}, "Ca2": {"Vzz_1e21_V_per_m2": -2.18, "asymmetry": 0.09, "Vzz_axis": "at 14° to its shortest bond (to P)", "isotope": "43Ca", "quadrupole_coupling_size_MHz": 2.15, "highest_NQR_line_MHz": 0.46}, "Ca3": {"Vzz_1e21_V_per_m2": -1.19, "asymmetry": 0.21, "Vzz_axis": "towards a neighbouring Rh", "isotope": "43Ca", "quadrupole_coupling_size_MHz": 1.18, "highest_NQR_line_MHz": 0.251}, "Ca4": {"Vzz_1e21_V_per_m2": -1.05, "asymmetry": 0.43, "Vzz_axis": "at 61° to its shortest bond (to P)", "isotope": "43Ca", "quadrupole_coupling_size_MHz": 1.04, "highest_NQR_line_MHz": 0.219}, "Rh1": {"Vzz_1e21_V_per_m2": 2.89, "asymmetry": 0.09}, "Rh2": {"Vzz_1e21_V_per_m2": 11.7, "asymmetry": 0.46}, "Rh3": {"Vzz_1e21_V_per_m2": 4.58, "asymmetry": 0.11}, "Rh4": {"Vzz_1e21_V_per_m2": 1.89, "asymmetry": 0.06}, "Rh5": {"Vzz_1e21_V_per_m2": -1.5, "asymmetry": 0.27}, "Rh6": {"Vzz_1e21_V_per_m2": 5.59, "asymmetry": 0.18}, "Rh7": {"Vzz_1e21_V_per_m2": 4.23, "asymmetry": 0.03}, "Rh8": {"Vzz_1e21_V_per_m2": 0.87, "asymmetry": 0.11}, "P1": {"Vzz_1e21_V_per_m2": -3.54, "asymmetry": 0.06}, "P2": {"Vzz_1e21_V_per_m2": -2.18, "asymmetry": 0.29}, "P3": {"Vzz_1e21_V_per_m2": 3.38, "asymmetry": 0.04}, "P4": {"Vzz_1e21_V_per_m2": 3.22, "asymmetry": 0.95}, "P5": {"Vzz_1e21_V_per_m2": -2.4, "asymmetry": 0.72}, "P6": {"Vzz_1e21_V_per_m2": -1.32, "asymmetry": 0.71}, "P7": {"Vzz_1e21_V_per_m2": -0.59, "asymmetry": 0.75}}}, "structure": {"cell": {"a": 12.522, "b": 3.945, "c": 13.052, "beta": 99.08}, "sites": [["Ca", "2e", 0.0147, 0.25, 0.2084], ["Ca", "2e", 0.6032, 0.25, 0.7092], ["Ca", "2e", 0.7139, 0.25, 0.0638], ["Ca", "2e", 0.7817, 0.25, 0.3941], ["Rh", "2e", 0.0537, 0.25, 0.4525], ["Rh", "2e", 0.1634, 0.25, 0.7741], ["Rh", "2e", 0.2279, 0.25, 0.1045], ["Rh", "2e", 0.4167, 0.25, 0.5009], ["Rh", "2e", 0.4853, 0.25, 0.9252], ["Rh", "2e", 0.5614, 0.25, 0.2247], ["Rh", "2e", 0.8399, 0.25, 0.6404], ["Rh", "2e", 0.9244, 0.25, 0.9711], ["P", "2e", 0.028, 0.25, 0.6277], ["P", "2e", 0.1104, 0.25, 0.9394], ["P", "2e", 0.2393, 0.25, 0.4241], ["P", "2e", 0.3451, 0.25, 0.7829], ["P", "2e", 0.4102, 0.25, 0.0872], ["P", "2e", 0.5534, 0.25, 0.4], ["P", "2e", 0.8119, 0.25, 0.8117]], "relaxed_in": "r²SCAN", "starting_structure": "a guess, made by putting other elements into another crystal's structure, and relaxing or resizing it with learned potentials"}, "ground_state": {"method": "r²SCAN", "program": "dft", "energy_above_hull_meV_per_atom": 0, "magnetic_order": "none"}, "notes_on_the_results": {"notes": ["At Rh1, Rh2, Rh3, Rh4, Rh5, Rh6, Rh7, Rh8, P1, P2, P3, P4, P5, P6 and P7, a coarser mesh of k-points may change the gradient by up to a quarter, or by 0.04 × 10²¹ V/m² where it is small.", "Where the asymmetry is near 1, Vzz's sign and axis say little."]}, "run_times": {"this_property": ["r²SCAN single point with electric field gradients, 2 runs (38 atoms): 44 s (96 k-points) and 2.6 min (160 k-points) on 16 vCPUs (Intel Xeon)."]}}